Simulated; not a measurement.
{"formula": "BiSBr", "space_group": "Pnma", "property": "phonon spectrum", "method": {"name": "harmonic phonons by finite displacements in r²SCAN+rVV10", "program": "The DFT code for the forces and phonopy 4.13 for the interpolation, with our own scripts for the force constants and sums", "known_error": "In our tests of r²SCAN on insulators without moments, the highest optical frequency at Γ, without any longitudinal shift, was typically 1.3% from the measured one (91 crystals) and the entropy at 298 K 1.2% (62), with nine in ten within about 6 and 4%, but one soft polar mode was 30% too low."}, "notes": ["The force constants are from frozen waves at 8 distinct wavevectors, on a superlattice that is at least 8 Å across.", "The LO–TO splitting is from Born charges and ε∞ found by perturbation theory with r²SCAN.", "The optical frequencies at Γ are without the shift of the longitudinal modes.", "The sums over the modes are given whether or not the crystal survives to each temperature, and leave out anharmonicity and thermal expansion.", "An instability between the calculated wavevectors could be missed, as could a weak one to a uniform strain.", "The Debye temperature is that of a Debye spectrum with the same mean frequency, and can lie far from the usual one, which rests on the sound waves.", "The dispersion's lines are in the reciprocal axes of the conventional cell, and run from Γ up to the wave that doubles the primitive cell. A point with * is interpolated, which is least sure for the lowest branches, and can make a real mode imaginary. At ζ = 0 the longitudinal modes have their shift for that direction. On a superlattice under 10 Å across, a low mode with * can be off by half or more, as one was in our test of HfVGe. Here the interpolation may well make the lowest modes too soft.", "Wavevectors q are in the reciprocal axes of the conventional cell.", "The vibrations are calculated without spin–orbit coupling, which can shift them with such heavy atoms.", "The remaining notes are on the crystal's structure and ground state.", "Without spin–orbit coupling, the gap in r²SCAN+rVV10 of a compound of Pb, Bi or Po can be far wider than the real one, as it is in PbTe and Bi₂Te₃.", "With spin–orbit coupling a gap in r²SCAN+rVV10 is usually too narrow, so it needn't be nearer the real one than the gap without."], "caution": "Some of these results are doubtful; see the notes after them.", "values": {"has_imaginary_modes": false, "highest_frequency_cm-1": 304, "optical_frequencies_at_gamma_cm-1": [28, 42, 43, 45, 49, 49, 55, 56, 71, 75, 76, 80, 83, 87, 92, 92, 107, 109, 116, 124, 145, 209, 211, 238, 240, 249, 251, 254, 257, 287, 292, 294, 297], "highest_longitudinal_frequency_at_gamma_cm-1": 304, "frequencies_at_zone_boundary_cm-1": {"q = (1/2, 0, 0)": [20, 20, 28, 28, 38, 38, 47, 47, 55, 55, 64, 64, 76, 76, 84, 84, 90, 90, 98, 98, 122, 122, 132, 132, 210, 210, 239, 239, 251, 251, 258, 258, 291, 291, 299, 299], "q = (1/2, 0, 1/2)": [22, 22, 22, 22, 47, 47, 48, 48, 50, 50, 69, 69, 75, 75, 82, 82, 85, 85, 104, 104, 121, 121, 129, 129, 210, 210, 239, 239, 253, 253, 253, 253, 294, 294, 296, 296], "q = (0, 0, 1/2)": [22, 22, 24, 24, 37, 37, 47, 47, 59, 59, 68, 68, 74, 74, 83, 83, 87, 87, 96, 96, 122, 122, 142, 142, 210, 210, 239, 239, 252, 252, 258, 258, 293, 293, 300, 300], "q = (0, 1/2, 0)": [42, 42, 45, 45, 57, 57, 57, 57, 69, 69, 73, 73, 77, 77, 85, 85, 103, 103, 106, 106, 111, 111, 121, 121, 221, 221, 234, 234, 239, 239, 241, 241, 291, 291, 294, 294], "q = (0, 1/2, 1/2)": [43, 43, 43, 43, 56, 56, 61, 61, 69, 69, 76, 76, 82, 82, 86, 86, 100, 100, 102, 102, 110, 110, 123, 123, 224, 224, 232, 232, 240, 240, 240, 240, 291, 291, 294, 294], "q = (1/2, 1/2, 1/2)": [43, 43, 43, 43, 59, 59, 59, 59, 73, 73, 73, 73, 82, 82, 82, 82, 102, 102, 102, 102, 116, 116, 116, 116, 227, 227, 227, 227, 241, 241, 241, 241, 292, 292, 292, 292], "q = (1/2, 1/2, 0)": [43, 43, 43, 43, 59, 59, 59, 59, 69, 69, 69, 69, 83, 83, 83, 83, 103, 103, 103, 103, 115, 115, 115, 115, 227, 227, 227, 227, 240, 240, 240, 240, 292, 292, 292, 292]}, "dispersion_cm-1": {"(ζ, 0, 0)": {"ζ = 0": [0, 0, 0, 28, 43, 44, 45, 49, 49, 55, 56, 71, 75, 76, 80, 87, 92, 92, 93, 107, 109, 124, 128, 145, 209, 211, 238, 240, 249, 251, 257, 261, 287, 292, 294, 304], "ζ = 1/4*": [11, 14, 22, 26, 40, 45, 45, 47, 49, 57, 58, 69, 75, 76, 81, 88, 88, 91, 97, 100, 116, 124, 128, 141, 209, 211, 238, 240, 250, 251, 257, 260, 288, 292, 295, 303], "ζ = 1/2": [20, 20, 28, 28, 38, 38, 47, 47, 55, 55, 64, 64, 76, 76, 84, 84, 90, 90, 98, 98, 122, 122, 132, 132, 210, 210, 239, 239, 251, 251, 258, 258, 291, 291, 299, 299]}, "(0, ζ, 0)": {"ζ = 0": [0, 0, 0, 28, 42, 43, 45, 49, 49, 56, 71, 75, 76, 80, 83, 87, 92, 92, 107, 109, 116, 124, 126, 145, 209, 238, 240, 249, 251, 254, 257, 260, 287, 292, 294, 297], "ζ = 1/4*": [18, 33, 43, 43, 44, 54, 58, 64, 75, 77, 77, 79, 80, 86, 89, 91, 93, 99, 102, 104, 105, 114, 124, 125, 222, 228, 232, 242, 245, 249, 249, 253, 288, 289, 293, 294], "ζ = 1/2": [42, 42, 45, 45, 57, 57, 57, 57, 69, 69, 73, 73, 77, 77, 85, 85, 103, 103, 106, 106, 111, 111, 121, 121, 221, 221, 234, 234, 239, 239, 241, 241, 291, 291, 294, 294]}, "(0, 0, ζ)": {"ζ = 0": [0, 0, 0, 28, 42, 43, 45, 49, 55, 56, 60, 71, 75, 76, 80, 83, 87, 92, 92, 107, 116, 124, 139, 145, 209, 211, 238, 240, 249, 254, 257, 261, 292, 294, 297, 302], "ζ = 1/4*": [13, 14, 18, 26, 40, 41, 45, 49, 57, 59, 59, 72, 74, 75, 81, 83, 86, 91, 93, 102, 119, 123, 140, 144, 209, 210, 238, 240, 250, 255, 255, 260, 292, 294, 298, 301], "ζ = 1/2": [22, 22, 24, 24, 37, 37, 47, 47, 59, 59, 68, 68, 74, 74, 83, 83, 87, 87, 96, 96, 122, 122, 142, 142, 210, 210, 239, 239, 252, 252, 258, 258, 293, 293, 300, 300]}}, "density_of_states": {"bin_width_cm-1": 20, "percent_of_modes": [1, 6, 14, 15, 14, 12, 4, 0, 0, 0, 2, 11, 10, 0, 11, 0]}, "mean_frequency_cm-1": 137, "mean_frequency_by_element_cm-1": {"Bi": 76, "S": 243, "Br": 91}, "debye_temperature_of_the_mean_frequency_K": 262, "widest_gap_cm-1": 64, "branch_groups": [{"branches": 24, "range_cm-1": [0, 145], "kinetic_energy_percent": {"Br": 49, "Bi": 47}}, {"branches": 8, "range_cm-1": [209, 261], "kinetic_energy_percent": {"S": 93}}, {"branches": 4, "range_cm-1": [287, 304], "kinetic_energy_percent": {"S": 93}}], "zero_point_energy_meV_per_atom": 25.4, "vibrational_free_energy_meV_per_atom": {"50 K": 24, "100 K": 17, "200 K": -10, "298 K": -49, "600 K": -209, "1000 K": -482}, "vibrational_entropy_J_per_K_mol_atoms": {"50 K": 8.3, "100 K": 18.5, "200 K": 32.7, "298 K": 41.9, "600 K": 58.9, "1000 K": 71.6}, "isochoric_heat_capacity_J_per_K_mol_atoms": {"50 K": 11.5, "100 K": 17.9, "200 K": 22.5, "298 K": 23.7, "600 K": 24.6, "1000 K": 24.8}, "isochoric_specific_heat_at_298_K_J_per_g_K": 0.222, "mean_on_site_force_constant_N_per_m": {"Bi": 107, "S": 117, "Br": 42}, "rms_displacement_along_one_axis_at_298_K_Å": null, "rms_displacement_along_one_axis_at_0_K_Å": null, "rms_displacement_by_axis_at_298_K_Å": null}, "measured": ["Measured: highest zone-centre phonon 287 cm⁻¹ (at room temperature, by Raman spectroscopy, on crystals).", "Measured: highest zone-centre phonon 286.7 cm⁻¹ (Raman spectroscopy).", "Measured: standard entropy 134 J/(mol K) (give or take 4.2, at 298 K, from decomposition pressures).", "Measured: standard entropy 133.9 J/(mol K) (298 K, from decomposition pressure functions)."], "structure": {"cell": {"a": 8.23, "b": 4.06, "c": 9.821}, "sites": [["Bi", "4c", 0.1366, 0.25, 0.132], ["S", "4c", 0.3344, 0.25, 0.4483], ["Br", "4c", 0.0106, 0.25, 0.6742]], "relaxed_in": "r²SCAN+rVV10", "starting_structure": "a calculated one from the Materials Project"}, "ground_state": {"method": "r²SCAN+rVV10", "program": "dft", "energy_above_hull_meV_per_atom": 0, "magnetic_order": "none"}, "notes_on_the_results": {"notes": ["No mode is imaginary at the wavevectors that were calculated. Between them the interpolation dips to 11i cm⁻¹ in a few modes, which is probably its own error. Calculated directly at q = (0, 1/8, 0), where it gave 11i, the lowest mode is 13 cm⁻¹.", "The zone's boundary is listed only where a wave doubles the cell. The softest mode there has 81% of its kinetic energy on Bi and 12% on Br, and moves the atoms mostly along b. Bi moves furthest.", "The displacements are unsettled and may be far off, and the sums at 50 to 200 K are less sure than the rest, since they rest on the longest waves, which the interpolation makes too soft."]}, "run_times": {"this_property": ["r²SCAN+rVV10 single point, 2 runs (12 atoms): 13 s (64 k-points) and 17 s (96 k-points) on 4 vCPUs (AMD EPYC).", "r²SCAN+rVV10 single point, 55 runs: from 8 s (12 atoms, 64 k-points) to 2.5 min (96 atoms, 12 k-points) on 16 vCPUs, summing to 25 min.", "r²SCAN DFPT permittivity and Born charges with their ground state (12 atoms, 60 k-points, further k-points of its own for the field's response): 15 s on 16 vCPUs (Intel Xeon).", "phonopy, phonon spectrum and thermal properties from given force constants (12 atoms): 3 s on 4 vCPUs (AMD EPYC).", "phonopy, phonon density of states from given force constants (12 atoms): 3 s on 4 vCPUs (AMD EPYC).", "phonopy, phonon dispersion from given force constants (12 atoms): 2 s on 4 vCPUs (AMD EPYC).", "Together these used 6.7 vCPU-hours."]}}